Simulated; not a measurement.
{"formula": "Cu3Ag", "space_group": "C2/c", "property": "orbital make-up of the electronic states", "method": {"name": "r²SCAN, with Löwdin's projections of the states", "program": "our DFT code", "known_error": "In our tests on 61 crystals, our DFT code and VASP agreed within 0.05 eV on a centre and 1 point on a share nine times in ten, but another choice of orbitals often changes a share by 10 to 60% of itself, and typically moves a centre by 0.1 eV, or by 0.3 for an early metal's d and 0.7 for a metal's p."}, "notes": ["Our DFT code projects the states on free atoms' orbitals, made orthogonal by Löwdin's method, and our own script averages over energy, so counts and shares are approximate.", "A shell's centre is the mean energy of the middle 80% of its filled states, over all its element's atoms, and its marks are the means around their 10% and 90% points. Its count includes its share of the bonds, so a formally empty shell has one too.", "Energies are from the Fermi level, and states are counted down to −12 eV. A shell may have gaps between its marks, so its centre is a mean and needn't be a level. Weight in a distant band can pull a mark far out, and the centre too.", "Densities of states are of both spins, and are converged to about 5%, except beside narrow peaks and in dips. Those at the Fermi level are averaged over about 0.1 eV, so beside a steep edge they take in its tail."], "caution": "Some of these results are doubtful; see the notes after them.", "values": {"filled_shells": {"Cu 3d": {"electrons_per_atom": 9.8, "centre_eV": -2.78, "lower_mark_eV": -4.3, "upper_mark_eV": -1.8}, "Ag 4d": {"electrons_per_atom": 9.8, "centre_eV": -5.35, "lower_mark_eV": -6.4, "upper_mark_eV": -2.9}}, "states_at_the_fermi_level_per_eV_per_atom": 0.28, "mean_states_per_eV_per_atom_in_ranges_from_the_fermi_level": {"−1.5 to 0 eV": 0.32, "−0.3 to 0 eV": 0.29, "0 to 0.3 eV": 0.28, "0 to 1.5 eV": 0.26}, "shares_at_the_fermi_level_percent": {"Cu 3d": 25, "Ag 4d": 4, "the rest": 71}, "states_at_the_fermi_level_per_eV_per_atom_of_its_element": {"Cu 3d": 0.094, "Ag 4d": 0.05}}, "structure": {"cell": {"a": 5.268, "b": 10.553, "c": 4.584, "beta": 125.46}, "sites": [["Cu", "4e", 0, 0.0515, 0.25], ["Cu", "4e", 0, 0.5651, 0.25], ["Cu", "4e", 0, 0.816, 0.25], ["Ag", "4e", 0, 0.318, 0.25]], "relaxed_in": "r²SCAN", "starting_structure": "a calculated one from the Open Quantum Materials Database"}, "ground_state": {"method": "r²SCAN", "program": "our DFT code", "energy_above_hull_meV_per_atom": 101, "magnetic_order": "none"}, "notes_on_the_results": {"notes": ["Within 1.5 eV of the Fermi level the density of states, per eV and atom and averaged over about 0.1 eV, is highest (0.44) at the lower end of that range. Within 1.5 eV of the Fermi level it is lowest (0.22) at +1.45 eV.", "The rest of the states lies in shells that aren't named, such as most elements' outer s, or in no orbital, as between the atoms. At the Fermi level it is so large that the named shells are a poor description. Most metals' empty p shells aren't projected on, so their neighbours' counts and shares take in part of that weight.", "The remaining notes are on the crystal's structure and ground state.", "Another structure of this formula, one from OQMD in space group P4/nmm, lies 43 meV per atom below the crystal."]}, "run_times": {"this_property": ["Our DFT code, r²SCAN single point with density of states (8 atoms, 9×9×9 k-mesh, 17×17×17 k-mesh for the density of states): 42 s on 16 vCPUs (AMD EPYC)."]}}